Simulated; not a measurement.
{"formula": "Sb2SiTe4", "space_group": "R-3m", "property": "dielectric response", "method": {"name": "r²SCAN perturbation theory for the field, and r²SCAN+rVV10 finite displacements for the vibrations, at 0 K", "program": "dft", "known_error": "In our tests against measurements, in r²SCAN, electronic permittivities were typically 5% off (81 crystals)."}, "notes": ["The remaining notes are on the crystal's structure and ground state.", "Without spin–orbit coupling, a narrow gap in r²SCAN+rVV10 of a compound of Sb, Te, Hg or Tl can be too wide as well as too narrow.", "With spin–orbit coupling a gap in r²SCAN+rVV10 is usually too narrow, so it needn't be nearer the real one than the gap without."], "caution": "Some of these results are doubtful; see the notes after them.", "structure": {"cell": {"a": 4.22, "c": 41.272}, "sites": [["Sb", "6c", 0, 0, 0.4215], ["Si", "3a", 0, 0, 0], ["Te", "6c", 0, 0, 0.13], ["Te", "6c", 0, 0, 0.2947]], "relaxed_in": "r²SCAN+rVV10", "starting_structure": "a calculated one from the Alexandria database"}, "values": {"static_permittivity": null, "electronic_permittivity": null, "ionic_permittivity": null, "refractive_index": null, "principal_refractive_indices": null, "birefringence": null, "reflectance_below_the_gap": null, "electronic_polarisability_Å3_per_formula_unit": null, "static_permittivity_tensor": null, "electronic_permittivity_tensor": null, "born_charges_e": null, "infrared_active_frequencies_cm-1": null, "permittivity_that_each_adds": null, "other_optical_frequencies_cm-1": null, "highest_polar_longitudinal_frequency_cm-1": null}, "ground_state": {"method": "r²SCAN+rVV10", "program": "dft", "energy_above_hull_meV_per_atom": 110, "magnetic_order": "none"}, "notes_on_the_results": {"notes": ["The numbers that follow are only as calculated, and are too unsure to count as results. In r²SCAN+rVV10 the least direct gap is only 0.21 eV, under our limit of 0.3 eV, below which the response to a field may not be converged.", "Electronic permittivity ε∞, with the ions held: 61.01 in the plane of a and b and 33.73 along c, with a mean of 51.92. Well below the gap and above the vibrations, the mean gives a refractive index of 7.205, and the birefringence is 2.003, with the lower index for a field along c. The least direct gap is only 0.21 eV in r²SCAN+rVV10, whose gaps are usually too narrow, so the electronic permittivity and the figures that grow with it may be too large. In our tests r²SCAN's ε∞ was 7% above measurement in GaAs, but 29% in Cu₂O, whose band edge has d states.", "Born charges in e, as means over directions: Sb +8.13 (principal values +4.26, +10.07 and +10.07), Si +7.61 (principal values +3.56, +9.64 and +9.64), Te1 −5.15 (principal values −6.86, −6.86 and −1.73), Te2 −6.79 (principal values −8.02, −8.02 and −4.32).", "The static permittivity is too unsure to count as a result. A polar vibration, at 19i cm⁻¹, is too near zero to tell whether the crystal would distort, since for such a vibration a real frequency under 20 cm⁻¹ can't be told from an imaginary one. From the electrons and the real vibrations alone, the static permittivity would be 71.2 in the plane of a and b and 45.5 along c, with a mean of 62.6. That leaves out a polar vibration that came out imaginary or at zero, so a real crystal's value may be far higher for a field along that vibration's dipole.", "Optical vibrations at Γ, without the longitudinal shift, in cm⁻¹: 19i* (×2), 36 (×2), 54, 74* (×2), 87*, 106 (×2), 109 (×2), 118, 141* (×2), 156*, 176, 232*. Those marked * are infrared-active. The lowest optical vibration's kinetic energy is 46% Sb, 33% Te and 21% Si, and the highest one's 88% Si. With the field that a long polar wave brings, the highest frequency in any direction is 238 cm⁻¹.", "By site, the lowest vibration's kinetic energy is 46% Sb, 21% Si, 17% Te2 and 16% Te1.", "Spin–orbit coupling closes the gap in r²SCAN+rVV10, so these values, which leave it out, may be far off."]}, "run_times": {"this_property": ["r²SCAN+rVV10 finite-difference Γ-point phonons with their ground state, 2 runs (7 atoms): 34 s (196 k-points) and 2.0 min (784 k-points) on 16 vCPUs (AMD EPYC).", "r²SCAN DFPT permittivity and Born charges with their ground state (7 atoms, 196 k-points, 1,323-point k-mesh for the density and further k-points of its own for the field's response): 4.1 min on 16 vCPUs (AMD EPYC).", "Together these used 1.8 vCPU-hours."]}}